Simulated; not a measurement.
{"formula": "Cr2Pu5S12", "space_group": "C2/m", "property": "orbital make-up of the electronic states", "method": {"name": "r²SCAN, with Löwdin's projections of the states", "program": "our DFT code", "known_error": "In our tests on 61 crystals, our DFT code and VASP agreed within 0.05 eV on a centre and 1 point on a share nine times in ten, but another choice of orbitals often changes a share by 10 to 60% of itself, and typically moves a centre by 0.1 eV, or by 0.3 for an early metal's d and 0.7 for a metal's p."}, "notes": ["Our DFT code projects the states on free atoms' orbitals, made orthogonal by Löwdin's method, and our own script averages over energy, so counts and shares are approximate.", "A shell's centre is the mean energy of the middle 80% of its filled states, over all its element's atoms, and its marks are the means around their 10% and 90% points. Its count includes its share of the bonds, so a formally empty shell has one too.", "In reality the 5f states of Pu are much changed by spin–orbit coupling and by correlation, which are left out, so their figures are only a rough guide.", "The shares of the highest filled and the lowest empty state are means over any states that are degenerate with them. Those within 0.3 eV can differ, since a flatter band nearby can outweigh that state.", "The rest of the states lies in shells that aren't named, such as most elements' outer s, or in no orbital, as between the atoms. Most metals' empty p shells aren't projected on, so their neighbours' counts and shares take in part of that weight.", "The d shell of Pu is wide enough to take in part of the neighbours' states, so its weight in the filled states can be too high.", "The remaining notes are on the crystal's structure and ground state.", "A partly filled 5f shell has several states in r²SCAN, and a calculation can end in one that is up to 0.1 eV per atom above the lowest, with another gap and another ranking of the magnetic orders.", "r²SCAN puts the filled 5f levels of plutonium too high and the empty ones too low, so the real gap may be much wider than r²SCAN's.", "With spin–orbit coupling a gap in r²SCAN is usually too narrow, so it needn't be nearer the real one than the gap without.", "r²SCAN can choose the wrong magnetic order, or give one to a crystal that really has none."], "caution": "The crystal's structure or ground state is in some doubt; see the notes after the results.", "structure": {"cell": {"a": 15.106, "b": 6.954, "c": 8.496, "beta": 105.74}, "sites": [["Cr", "4g", 0, 0.2485, 0], ["Pu", "2c", 0, 0, 0.5], ["Pu", "4i", 0.3054, 0, 0.653], ["Pu", "4i", 0.3156, 0, 0.1571], ["S", "4i", 0.0014, 0, 0.8111], ["S", "4i", 0.4971, 0, 0.7987], ["S", "8j", 0.1508, 0.2465, 0.5731], ["S", "8j", 0.165, 0.252, 0.084]], "relaxed_in": "r²SCAN", "starting_structure": "a calculated one from the Alexandria database"}, "values": {"filled_shells": {"Cr 3d": {"electrons_per_atom": 4.7, "centre_eV": -2.52, "lower_mark_eV": -5.3, "upper_mark_eV": -0.9}, "Pu 6d": {"electrons_per_atom": 2.1, "centre_eV": null, "lower_mark_eV": null, "upper_mark_eV": -1.8}, "Pu 5f": {"electrons_per_atom": 5.1, "centre_eV": -1.44, "lower_mark_eV": -2.6, "upper_mark_eV": -0.4}, "S 3p": {"electrons_per_atom": 4.5, "centre_eV": -2.87, "lower_mark_eV": -4.5, "upper_mark_eV": -1.2}}, "shares_within_0.3_eV_of_the_valence_band_top_percent": {"Pu 5f": 89, "S 3p": 7, "Pu 6d": 2, "Cr 3d": 1, "the rest": 1}, "shares_within_0.3_eV_of_the_conduction_band_bottom_percent": {"Pu 5f": 82, "S 3p": 11, "Cr 3d": 3, "Pu 6d": 2, "the rest": 2}, "shares_of_the_highest_filled_state_percent": {"Pu 5f": 83, "S 3p": 13, "Pu 6d": 3, "the rest": 2}, "shares_of_the_lowest_empty_state_percent": {"Pu 5f": 86, "Cr 3d": 6, "S 3p": 4, "Pu 6d": 1, "the rest": 3}, "other_spins_edge_below_the_valence_band_top_eV": 0.86, "other_spins_edge_above_the_conduction_band_bottom_eV": 1.31, "top_and_bottom_have_opposite_spins": false}, "ground_state": {"method": "r²SCAN", "program": "our DFT code", "energy_above_hull_meV_per_atom": 6, "magnetic_order": "ferromagnetic", "kind_of_order_is_decided_in_this_method": false}, "notes_on_the_results": {"notes": ["Part of Pu 6d lies far down, among the s bands, which pull its lower mark down to −12.6 eV, and can pull its centre too, which comes out at −5.20 eV, so neither is given as a value.", "Energies are from the valence-band top, and states are counted down to −12 eV, or −17 for Cr 3d, Pu 6d and S 3p. A shell may have gaps between its marks, so its centre is a mean and needn't be a level. Weight in a distant band can pull a mark far out, and the centre too.", "The remaining notes are on the crystal's structure and ground state.", "The ground state's moments on plutonium are the spins alone, without the orbital moments that spin–orbit coupling brings. The real moments on plutonium, and their order, may be quite different, or they may vanish.", "The magnetic order is undecided, since an order that lay near or below parallel spins in rougher runs has no final run on this structure.", "A distortion to a lower symmetry shifts atoms by up to 0.05 Å, which is averaged out in the structure that is given."]}, "run_times": {"this_property": ["Our DFT code, r²SCAN single point with density of states (19 atoms, 100 k-points, 567-point k-mesh for the density of states, spin-polarised): 14 min on 16 vCPUs (Intel Xeon)."]}}